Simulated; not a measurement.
{"formula": "Zr3Al4C6", "space_group": "R-3m", "property": "band gap", "method": {"name": "HSE06, without phonons or spin–orbit coupling", "program": "dft", "known_error": "In our tests HSE06 closed several narrow gaps, of up to 0.3 eV, and an optical one of 0.75 eV. A zero can also be false where the real crystal has a lower symmetry."}, "notes": ["The remaining notes are on the crystal's structure and ground state.", "A measured crystal that otherwise matches it is reported with a distortion to a lower symmetry, which the calculated one lacks."], "values": {"band_gap_eV": 0.0}, "structure": {"cell": {"a": 3.34, "c": 49.187}, "sites": [["Zr", "3a", 0, 0, 0], ["Zr", "6c", 0, 0, 0.3885], ["Al", "6c", 0, 0, 0.148], ["Al", "6c", 0, 0, 0.2314], ["C", "6c", 0, 0, 0.0837], ["C", "6c", 0, 0, 0.192], ["C", "6c", 0, 0, 0.3055]], "relaxed_in": "r²SCAN", "starting_structure": "a calculated one from the Materials Project"}, "ground_state": {"method": "r²SCAN", "program": "dft", "energy_above_hull_meV_per_atom": 33, "band_gap_eV": 0.0, "magnetic_order": "none"}, "run_times": {"this_property": ["HSE06 single point with band energies (13 atoms, 121 k-points, bands at 4 k-points): 20 min on 16 vCPUs (AMD EPYC)."]}}